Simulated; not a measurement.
{"formula": "C10H11MnO3", "space_group": "P2_1/m", "property": "relaxed structure and formation energy", "method": {"name": "r²SCAN+rVV10", "program": "dft", "known_error": "On molecular and organic crystals with hydrogen in our tests, none with a Hubbard U, it put 14 formation energies 0.1 eV per atom below their measured enthalpies, and made volumes 5% too small, on average. Its competing phases and elements may have used any of our builds. Put on one zero, their energies agreed within 0.13 meV per atom in nine of ten, but about one magnetic run in fifty ended in another state."}, "notes": ["The hull is built from a list of measured and predicted phases of these elements, in the same method. Most of those were relaxed by a learned potential and then loosely by DFT, which in a few left the potential's cell as it was.", "In our tests the cohesive energies of 22 transition metals missed by 0.4 eV per atom on average, and a compound carries its elements' errors in proportion.", "The formation energy leaves out zero-point energy, which matters with so much hydrogen.", "The cohesive energy is relative to free atoms, and not to free molecules.", "An organic compound can lie far above the hull and still keep, since its bonds change only over high barriers.", "The groups are judged by their atoms' distances, and leave out bonds to metals.", "A label such as H1 counts that element's sites, in the structure's order.", "The formation energy is relative to antiferromagnetic δ-Mn (lower in r²SCAN+rVV10 than its usual form), H₂ molecules, graphite and O₂ molecules.", "Our list of phases has no other structure of this formula, so none was compared.", "In a crystal of molecules, the gap in r²SCAN+rVV10 was typically 35 to 45% narrower than by G₀W₀ in our tests."], "values": {"formation_energy_eV_per_atom": -0.266, "energy_above_hull_meV_per_atom": 246, "cohesive_energy_eV_per_atom": 4.86, "band_gap_eV": 3.91, "gap_is_direct": false, "least_direct_gap_eV": 3.95, "density_g_per_cm3": 1.65, "volume_Å3_per_atom": 9.4, "magnetic_order": "none", "covalent_groups_of_non_metals_per_formula_unit": {"C7H11": 1, "CO": 3}, "dimensions_of_bonding": 0, "is_polar": false, "nearest_neighbours_Å": {"H–C": 1.08, "C–O": 1.15, "C–C": 1.41, "Mn–C": 1.78}, "neighbours": {"Mn": "8 C (3 at 1.78 and 5 at 2.15 to 2.21 Å)", "H1, H2, H3, H4, H5 and H6": "1 C at 1.08 to 1.09 Å", "C1": "1 H at 1.08 Å, 2 C at 1.42 Å (C–C–C 126°) and 1 Mn at 2.15 Å", "C2 and C6": "1 O at 1.15 Å and 1 Mn at 1.78 Å (O–C–Mn 178 to 179°)", "C3": "3 C (1 at 1.41, 1 at 1.42 and 1 at 1.50 Å) and 1 Mn at 2.16 Å", "C4": "2 H at 1.08 Å (114° apart), 1 C at 1.41 Å and 1 Mn at 2.21 Å (C–C–Mn 69°)", "C5": "3 H at 1.09 Å and 1 C at 1.50 Å", "O1 and O2": "1 C at 1.15 Å"}, "lowest_mixture_of_other_formulas": [{"formula": "CH4", "space_group": "I-43m", "share_of_atoms": 0.4, "formation_energy_eV_per_atom": -0.258, "structure_is_from": "the Materials Project"}, {"formula": "C", "share_of_atoms": 0.32}, {"formula": "MnO(OH)", "space_group": "P2_1/c", "share_of_atoms": 0.16, "formation_energy_eV_per_atom": -1.754, "structure_is_from": "the Materials Project"}, {"formula": "H2O", "space_group": "R-3", "share_of_atoms": 0.12, "formation_energy_eV_per_atom": -1.067, "structure_is_from": "the Materials Project"}], "energy_above_that_mixture_meV_per_atom": 246}, "structure": {"cell": {"a": 5.743, "b": 13.034, "c": 6.319, "beta": 96.41}, "sites": [["Mn", "2e", 0.0949, 0.25, 0.0395], ["H", "2e", 0.3573, 0.25, 0.4664], ["H", "4f", 0.166, 0.5656, 0.8782], ["H", "4f", 0.2052, 0.001, 0.2414], ["H", "4f", 0.2027, 0.0268, 0.5144], ["H", "4f", 0.2834, 0.6835, 0.7818], ["H", "4f", 0.4269, 0.0787, 0.3782], ["C", "2e", 0.1835, 0.25, 0.3796], ["C", "2e", 0.8773, 0.25, 0.8162], ["C", "4f", 0.0877, 0.1526, 0.3153], ["C", "4f", 0.1293, 0.6408, 0.8093], ["C", "4f", 0.2408, 0.06, 0.3632], ["C", "4f", 0.2781, 0.1564, 0.9373], ["O", "2e", 0.7327, 0.25, 0.6742], ["O", "4f", 0.4002, 0.0979, 0.868]], "relaxed_in": "r²SCAN+rVV10", "before_relaxation": {"source": "a measured one from the Crystallography Open Database", "space_group": "P2_1/m", "cell": {"a": 5.881, "b": 13.267, "c": 6.524, "beta": 97.4}, "sites": [["Mn", "2e", 0.0944, 0.25, 0.0421], ["H", "2e", 0.34, 0.25, 0.447], ["H", "4f", 0.1515, 0.5764, 0.8799], ["H", "4f", 0.211, 0.013, 0.251], ["H", "4f", 0.212, 0.0345, 0.486], ["H", "4f", 0.2558, 0.6706, 0.7532], ["H", "4f", 0.414, 0.08, 0.371], ["C", "2e", 0.1874, 0.25, 0.3715], ["C", "2e", 0.877, 0.25, 0.82], ["C", "4f", 0.0931, 0.1542, 0.3101], ["C", "4f", 0.1214, 0.6423, 0.8103], ["C", "4f", 0.2447, 0.0631, 0.3579], ["C", "4f", 0.2731, 0.157, 0.9392], ["O", "2e", 0.7363, 0.25, 0.6808], ["O", "4f", 0.3889, 0.0997, 0.8707]]}}, "measured": ["Measured at 172 K: a = 5.881 Å, b = 13.267 Å, c = 6.524 Å and β = 97.40° (Organometallics, 2014; COD 4082505). The relaxed volume is 6.9% smaller. In the measured cell, the relaxed fractional coordinates put every atom but H within 0.08 Å of its measured place, and every H within 0.29 Å. A measured place of H is often rough, above all where it was found with X-rays, which hardly see H and put it too near the atom that it is bonded to."], "notes_on_the_results": {"notes": ["DFT reaches this structure both by itself and after a learned potential has taken the relaxation's first steps. No distortion of lower symmetry was looked for, except any that an order of spins or orbitals brings, so the crystal may be unstable against one.", "Its volume ends 7% smaller than in the measured structure from which it began. The calculation leaves out thermal and zero-point expansion.", "The strongest bonds, judged by their lengths, form separate MnH₁₁C₁₀O₃ groups, and the shortest contact between those is H–O at 2.40 Å. Between atoms other than H it is O–O at 3.10 Å.", "No moments survive from a start with parallel spins.", "The band gap is indirect, from a point near k = (0.33, 0, 0.42) to Γ. The least direct gap lies at a point near k = (0.39, 0, 0.34). Here k is in the reciprocal axes of the conventional cell."]}, "run_times": {"relaxation_and_ground_state": ["The learned potential PET-OMat, first guess at the structure, which DFT may not use (50 atoms): 24 s on 4 vCPUs (Intel Xeon).", "r²SCAN+rVV10 single point, 2 runs (50 atoms, 18 k-points, spin-polarised): 13 s each on 16 vCPUs.", "r²SCAN+rVV10 relaxation, 5 runs (50 atoms): from 10 s (20 k-points, 2 steps) to 27 s (18 k-points, 13 steps) on 16 vCPUs, summing to 91 s.", "r²SCAN+rVV10 single point with band energies, 2 runs (50 atoms, 20 k-points): 10 s (bands at 25 k-points) and 13 s (bands at 61 k-points) on 16 vCPUs.", "Together these used 39 vCPU-minutes."]}}